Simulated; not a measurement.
{"formula": "YPt6Zn", "space_group": "P4/mmm", "property": "plasma frequency and Fermi velocity", "method": {"name": "r²SCAN", "program": "The DFT code and BoltzTraP2 26.3.1", "known_error": "In our tests on 28 metals, its plasma frequencies missed the measured ones by 13% in the median and were mostly too high, most of all in the magnets Fe and FeSn, at 1.7 and 2.6 times the measured."}, "notes": ["BoltzTraP2 interpolated the bands from 999 irreducible k-points. The sums over the Fermi surface are at 300 K, without spin–orbit coupling. The plasma frequency is Drude's, unscreened. All electrons are taken to have one mean free path λ, which isn't calculated. Correlations that make electrons heavier are left out."], "structure": {"cell": {"a": 4.023, "c": 7.903}, "sites": [["Y", "1a", 0, 0, 0], ["Pt", "1c", 0.5, 0.5, 0], ["Pt", "1d", 0.5, 0.5, 0.5], ["Pt", "4i", 0, 0.5, 0.2662], ["Zn", "1b", 0, 0, 0.5]], "relaxed_in": "r²SCAN", "starting_structure": "a calculated one from the Alexandria database"}, "values": {"plasma_frequency_eV": 4.62, "rms_fermi_velocity_1e5_m_per_s": 4.03, "resistivity_times_mean_free_path_1e-16_ohm_m2": 10.4, "lowest_plasma_frequency_eV": 4.23, "highest_plasma_frequency_eV": 4.81, "resistivity_times_mean_free_path_along_best_axis_1e-16_ohm_m2": 9.71, "resistivity_times_mean_free_path_along_worst_axis_1e-16_ohm_m2": 12.3}, "ground_state": {"method": "r²SCAN", "program": "dft", "energy_above_hull_meV_per_atom": 5, "magnetic_order": "none"}, "notes_on_the_results": {"notes": ["The plasma frequency is 4.81 eV in the ab plane and 4.23 along c, with a root mean square of 4.62. On their own k-mesh, these sums have 0.81 states per eV and atom at the Fermi level.", "The resistivity times λ is 9.71 × 10⁻¹⁶ Ω m² in the ab plane and 12.3 along c, with a harmonic mean of 10.4."]}, "run_times": {"this_property": ["r²SCAN single point with band energies, 2 runs (8 atoms, 384 k-points): 15 s (bands at 65 k-points) and 17 s (bands at 160 k-points) on 4 vCPUs (AMD EPYC).", "r²SCAN single point with band energies, 5 runs (8 atoms, 384 k-points): from 9 s (bands at 369 k-points) to 22 s (bands at 999 k-points) on 16 vCPUs (AMD EPYC), summing to 70 s.", "BoltzTraP2, band interpolation and Boltzmann transport, 4 runs (8 atoms, 8 bands): from 7 s (65 irreducible k-points) to 16 s (999 irreducible k-points) on 4 vCPUs (AMD EPYC), summing to 38 s.", "Together these used 23 vCPU-minutes."]}}